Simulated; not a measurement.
{"formula": "Ti4FeN2", "space_group": "Cmcm", "property": "magnetic ground state among collinear orders", "method": {"name": "r²SCAN", "program": "dft", "known_error": "On metals of V to Ni other than oxides and halides in our tests, it told rightly whether a magnet has a net moment or is an antiferromagnet in 82 of 96, made strong magnets' net moments 14% too large on average, and gave moments to 13 of 22 that have no magnetic order. Its competing phases and elements may have used any of our builds. Put on one zero, their energies agreed within 0.13 meV per atom in nine of ten, but about one magnetic run in fifty ended in another state."}, "notes": ["This is the lowest state found from 15 collinear starts."], "values": {"magnetic_order": "none", "kind_of_order_is_decided_in_this_method": true, "net_moment_μB_per_formula_unit": 0.0}, "structure": {"cell": {"a": 2.987, "b": 10.174, "c": 10.751}, "sites": [["Ti", "4a", 0, 0, 0], ["Ti", "4c", 0, 0.4297, 0.25], ["Ti", "8f", 0, 0.269, 0.6108], ["Fe", "4c", 0, 0.1101, 0.25], ["N", "8f", 0, 0.3661, 0.0588]], "relaxed_in": "r²SCAN", "starting_structure": "a calculated one from the Alexandria database"}, "ground_state": {"method": "r²SCAN", "program": "dft", "energy_above_hull_meV_per_atom": 58}}